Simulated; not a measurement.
{"formula": "Sr3Nb2O7", "space_group": "I4/mmm", "property": "surface energy and work function", "of": {"face": "(1 0 1)", "termination": "half a plane of Sr, with O at 0.38 Å, Sr at 0.74 Å and O at 1.20 Å beneath it as cut"}, "method": {"name": "r²SCAN on a slab", "program": "dft", "known_error": "In our r²SCAN tests, work functions were 0.2 eV too low on average and up to 0.7 (37 faces of 16 crystals), and five elements' mean surface energies within 21% of measurement; compounds' are untested."}, "notes": ["Those differ slightly, which adds to the error of any difference between the runs, and can by itself fail a check.", "The surface stress is rough: in our test on one face of a metal, it went from 0.8 to 1.9 N/m with the mesh and the thickness.", "The cut leaves half of one plane on each side, and a face that ends in a whole plane can have very different values.", "The cut breaks 28.2 Sr–O (2.73 to 2.85 Å) and 4.7 Nb–O (2.01 Å) bonds per nm², for the two new faces together.", "The slab is bare and stoichiometric. A learned potential (PET-OMat) chose its cut and starting positions, from which r²SCAN relaxed it. A reconstruction may have been missed, and no other thickness was tried."], "values": {"surface_energy_J_per_m2": 1.1, "work_function_eV": 2.12, "tensile_surface_stress_averaged_over_directions_N_per_m": 1.0, "outer_atoms_move_out_from_slab_middle_A": {"Sr": -0.3}}, "structure": {"cell": {"a": 4.022, "c": 20.754}, "sites": [["Sr", "2a", 0, 0, 0], ["Sr", "4e", 0, 0, 0.1862], ["Nb", "4e", 0, 0, 0.4024], ["O", "2b", 0, 0, 0.5], ["O", "4e", 0, 0, 0.3027], ["O", "8g", 0, 0.5, 0.0969]], "relaxed_in": "r²SCAN", "starting_structure": "a calculated one, made by putting other elements into a structure from the Materials Project or the Crystallography Open Database and relaxing it with the learned potential PET-OMat", "slab": {"atoms": 72, "thickness_A": 11.8, "surface_cell": {"a": 4.02, "b": 21.14, "gamma": 90.0}}}, "ground_state": {"method": "r²SCAN", "program": "dft", "energy_above_hull_meV_per_atom": 12, "magnetic_order": "none"}, "notes_on_the_results": {"notes": ["Another cut of this face gives 1.13 J/m², as the mean of its two sides."]}, "run_times": {"this_property": ["The learned potential PET-OMat, first guess at the structure, which DFT may not use (12 atoms): 11 s on 4 vCPUs (Intel Xeon).", "The learned potential PET-OMat, screening and relaxations of candidate slabs, 3 runs (at most 112 atoms): from 2.3 min (1 face) to 5.8 min (14 faces) on 16 vCPUs, summing to 10 min.", "r²SCAN relaxation in a fixed cell (24 atoms, 81 k-points, cell with vacuum, 4 steps): 43 s on 4 vCPUs (Intel Xeon 6975P-C).", "r²SCAN single point (24 atoms, 196 k-points, cell with vacuum): 46 s on 4 vCPUs (Intel Xeon 6975P-C).", "r²SCAN single point, 4 runs: from 87 s (12 atoms, 1,428 k-points) to 2.0 min (24 atoms, 714 k-points) on 4 vCPUs, summing to 6.8 min.", "r²SCAN single point, 3 runs (cell with vacuum): from 67 s to 2.2 min (both of those: 72 atoms, 42 k-points) on 16 vCPUs, summing to 4.7 min.", "r²SCAN relaxation in a fixed cell (36 atoms, 36 k-points, cell with vacuum, 9 steps): 7 s on one H100 GPU.", "r²SCAN relaxation in a fixed cell, 2 runs (72 atoms, 18 k-points, cell with vacuum): 2.5 min (8 steps) and 2.6 min (9 steps) on 16 vCPUs (AMD EPYC).", "Together these used 5.9 vCPU-hours and 7 s of an H100.", "These runs were for 4 cuts of its faces together."]}}